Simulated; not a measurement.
{"formula": "LiTi2O4", "space_group": "P2/m", "property": "the optical frequencies, with the atoms that move in each", "method": {"name": "lattice dynamics at Γ, starting from the crystal as relaxed in r²SCAN+U (U = 1.4 eV on Ti)", "program": "our DFT code", "run_in": "r²SCAN+U", "as_run": ["Our DFT code calculated the vibrations at Γ from displacements in r²SCAN+U, for the relaxed crystal, in its magnetic order."], "in_general": "The harmonic frequencies at the zone centre of the primitive cell are calculated in the ground state's own method and magnetic order, for a metal or an insulator. They leave out the longitudinal shift, anharmonicity and the rest of the zone, so they can't show that a crystal is stable. Against 15 or more crystals' measurements, r²SCAN's and HSE06's highest frequency was typically 2 or 3% off, more if soft. Our DFT code gives the force constants, or VASP the forces on displaced atoms, from which our own scripts take them. The scripts impose the crystal's symmetry and the acoustic sum rule, and find the modes.", "caveats": ["An imaginary frequency means that in r²SCAN+U the crystal would distort along that vibration."]}, "notes": ["Our DFT code calculated the vibrations at Γ from displacements in r²SCAN+U, for the relaxed crystal, in its magnetic order."], "caution": "Some of these results are doubtful; see the notes after them.", "structure": {"cell": {"a": 5.995, "b": 5.914, "c": 8.471, "beta": 90.29}, "sites": [["Li", "2m", 0.2491, 0, 0.6239], ["Li", "2n", 0.2497, 0.5, 0.8722], ["Ti", "1a", 0, 0, 0], ["Ti", "1d", 0.5, 0, 0], ["Ti", "1f", 0, 0.5, 0.5], ["Ti", "1h", 0.5, 0.5, 0.5], ["Ti", "4o", 0.2513, 0.2472, 0.2508], ["O", "2m", 0.0273, 0, 0.2404], ["O", "2m", 0.4812, 0, 0.2323], ["O", "2n", 0.0264, 0.5, 0.2649], ["O", "2n", 0.4801, 0.5, 0.2679], ["O", "4o", 0.2554, 0.2252, 0.0148], ["O", "4o", 0.2594, 0.2702, 0.4825]], "relaxed_in": "r²SCAN+U (U = 1.4 eV on Ti)", "starting_structure": "a measured one from the Crystallography Open Database"}, "values": {"lowest_optical_vibration_at_Γ_in_cm⁻¹": -605, "highest_vibration_at_Γ_without_the_longitudinal_shift_in_cm⁻¹": 637}, "notes_on_the_results": {"notes": ["Optical vibrations at Γ in cm⁻¹, each with the element that has the largest share of its kinetic energy: 605i (94% O), 556i (96% O), 157i (54% Ti), 70i (86% Ti), 104 (91% Ti), 107 (78% Ti), 108 (71% Ti), 115 (85% Ti), 124 (91% Ti), 124 (78% Ti), 177 (82% Ti), 181 (76% Ti), 185 (58% Ti), 186 (86% Ti), 189 (73% Ti), 228 (74% Ti), 242 (94% Ti), 266 (86% O), 274 (71% Ti), 291 (57% Ti), 294 (56% Ti), 299 (52% Ti), 323 (56% O), 327 (55% Li), 329 (63% Li), 337 (80% Li), 340 (92% O), 351 (77% Li), 351 (78% O), 354 (83% Li), 356 (63% O), 358 (74% Li), 359 (61% O), 363 (60% Li), 363 (72% O), 364 (71% Li), 367 (44% Li), 370 (42% O), 376 (67% Li), 380 (65% O), 384 (43% Li), 388 (87% O), 393 (83% O), 400 (81% O), 400 (62% O), 407 (68% O), 408 (93% O), 410 (52% Li), 412 (82% O), 414 (72% O), 422 (95% O), 423 (88% O), 423 (87% O), 426 (82% O), 430 (93% O), 431 (97% O), 439 (94% O), 454 (89% O), 459 (86% O), 465 (92% O), 481 (100% O), 484 (55% O), 486 (94% O), 501 (85% O), 501 (86% O), 507 (93% O), 509 (96% O), 518 (53% O), 534 (78% O), 547 (79% O), 548 (65% O), 552 (83% O), 566 (55% O), 568 (79% O), 570 (85% O), 581 (62% O), 584 (81% O), 586 (82% O), 588 (98% O), 596 (75% O), 637 (100% O).", "An imaginary frequency means that in r²SCAN+U the crystal would distort along that vibration. Moving the atoms along the vibration at 605i cm⁻¹ would lower the space group to P-1.", "By site, the lowest vibration's kinetic energy is 26% O1, 20% O3, 17% O2 and 16% O4.", "With an imaginary vibration, no element's frequency in step with its copies is given, nor the root mean square of all."], "on_the_method": {"caveats": ["Its ground state is ferrimagnetic by opposed spins, unequal in size or number, on sites that are all alike in the starting structure."]}}, "run_times": {"this_calculation": ["Our DFT code, r²SCAN+U finite-difference Γ-point phonons with their ground state (28 atoms, 294 k-points, spin-polarised): 3.7 h on 16 vCPUs (AMD EPYC)."]}}